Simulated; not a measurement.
{"formula": "Cd2UO5", "space_group": "C2/c", "property": "lattice thermal conductivity", "of": {"temperature_K": 300}, "method": {"name": "the phonons' Boltzmann equation with three-phonon, four-phonon and isotope scattering, and wave-like tunnelling between branches, on forces from r²SCAN", "program": "The DFT code, phono3py 4.13 and FourPhonon 1.3, with our own scripts for the force constants", "known_error": "In our test of r²SCAN near 300 K on 7 crystals with such strongly damped phonons, it was typically a factor of 1.4 from the measured value, and mostly too low."}, "notes": ["The crystal is taken as perfectly ordered, and any mixing of its elements on one kind of site, as in a solid solution, would usually lower the conductivity, and greatly if their masses differ widely.", "The conductivity is a mean over directions, for the perfect lattice as it is at 0 K, whether or not that survives to this temperature.", "The force constants were fitted to the forces in 86 randomly displaced supercells, with Born charges found by perturbation theory with r²SCAN.", "The strongest bonds set the cubic forces' share, which says little of a loosely held atom.", "The carriers' medians are weighted by the heat that each mode carries, and that of the free path needn't be the product of the other two. These medians follow whichever modes still carry the heat, so more scattering can raise them.", "Branches are counted from the lowest at each wavevector.", "The phonons' mesh has 450 wavevectors, and a listed mode's share of the heat is that of all its equivalent wavevectors together. The modes nearest Γ also stand for the longer waves that the mesh misses, so their shares, and those of the lowest frequencies, depend on the mesh. The four-phonon rates are sampled at random, so the lifetime and share of a mode that is scattered mostly that way can be far off.", "Tunnelling between branches is in the conductivity, and is left out of the shares of the heat and of the medians.", "Wavevectors q are in the reciprocal axes of the conventional cell.", "The vibrations are calculated without spin–orbit coupling, which can shift them with such heavy atoms.", "The remaining notes are on the crystal's structure and ground state.", "Where empty 5f levels set the gap, that in r²SCAN can be far narrower than a hybrid functional's, and we haven't tested it against measurement.", "With spin–orbit coupling a gap in r²SCAN is usually too narrow, so it needn't be nearer the real one than the gap without."], "caution": "Some of these results are doubtful; see the notes after them.", "values": {"conductivity_W_per_m_K": 1.4, "conductivity_by_axis_W_per_m_K": {"a": 1.7, "b": 1.4, "c": 1.2}, "isotopically_pure_conductivity_W_per_m_K": 1.4, "conductivity_in_100_nm_grains_W_per_m_K": 1.3, "conductivity_by_axis_within_one_100_nm_grain_W_per_m_K": {"a": 1.5, "b": 1.3, "c": 1.1}, "frequency_below_which_heat_is_carried_in_100_nm_grains_cm-1": {"50%": 64, "90%": 523}, "percent_of_heat_by_the_lowest_three_branches_in_100_nm_grains": 39, "lattice_thermal_diffusivity_mm2_per_s": 0.61, "isochoric_heat_capacity_MJ_per_m3_K": 2.36, "heat_carriers": {"median_free_path_nm": 3.6, "median_speed_km_per_s": 1.7, "median_lifetime_ps": 2.5, "percent_of_heat_capacity_that_carries_half_the_heat": 2.1}, "frequency_below_which_heat_is_carried_cm-1": {"50%": 50, "90%": 499}, "percent_of_heat_by_frequency_cm-1": {"0 to 100": 68, "100 to 200": 11, "200 to 300": 4, "300 to 400": 2, "400 to 500": 5, "500 to 600": 7, "over 600": 3}, "percent_of_heat_by_branch": {"1": 13, "2": 27, "3": 7, "4": 9, "5": 2, "6": 2, "7 to 48": 40}, "modes_that_carry_the_most_heat": [{"branch": 2, "at": "q = (0, 0, 1/5)", "equivalent_wavevectors": 2, "frequency_cm-1": 17, "speed_km_per_s": 2.5, "lifetime_ps": 51, "percent_of_heat": 5.2}, {"branch": 2, "at": "q = (1/5, 0, 0)", "equivalent_wavevectors": 2, "frequency_cm-1": 12, "speed_km_per_s": 1.8, "lifetime_ps": 86, "percent_of_heat": 3.2}, {"branch": 1, "at": "q = (1/5, 0, 0)", "equivalent_wavevectors": 2, "frequency_cm-1": 9, "speed_km_per_s": 1.7, "lifetime_ps": 96, "percent_of_heat": 3.2}, {"branch": 2, "at": "q = (0, 1/9, 0)", "equivalent_wavevectors": 2, "frequency_cm-1": 13, "speed_km_per_s": 1.9, "lifetime_ps": 45, "percent_of_heat": 2.2}, {"branch": 3, "at": "q = (1/5, 0, 0)", "equivalent_wavevectors": 2, "frequency_cm-1": 29, "speed_km_per_s": 4.3, "lifetime_ps": 8.7, "percent_of_heat": 1.8}, {"branch": 4, "at": "q = (1/5, 0, −1/5)", "equivalent_wavevectors": 2, "frequency_cm-1": 39, "speed_km_per_s": 4.0, "lifetime_ps": 6.8, "percent_of_heat": 1.8}, {"branch": 2, "at": "q = (1/5, 0, −1/5)", "equivalent_wavevectors": 2, "frequency_cm-1": 15, "speed_km_per_s": 2.4, "lifetime_ps": 19, "percent_of_heat": 1.7}, {"branch": 2, "at": "q = (1/5, 1/9, −1/5)", "equivalent_wavevectors": 4, "frequency_cm-1": 20, "speed_km_per_s": 1.9, "lifetime_ps": 17, "percent_of_heat": 1.6}], "heat_capacity_weighted_anharmonic_linewidth_percent_of_frequency": 5.4, "cubic_forces_at_classical_thermal_displacements_percent_of_harmonic": 17, "four_phonon_percent_of_heat_carrying_phonons_scattering": 21, "tunnelling_percent_of_conductivity": 28}, "structure": {"cell": {"a": 11.642, "b": 5.368, "c": 8.045, "beta": 111.25}, "sites": [["Cd", "8f", 0.1503, 0.4813, 0.2776], ["U", "4a", 0, 0, 0], ["O", "4e", 0, 0.1943, 0.25], ["O", "8f", 0.0906, 0.2954, 0.9681], ["O", "8f", 0.1656, 0.1723, 0.6377]], "relaxed_in": "r²SCAN", "starting_structure": "a calculated one from the Materials Project"}, "ground_state": {"method": "r²SCAN", "program": "dft", "energy_above_hull_meV_per_atom": 22, "magnetic_order": "none"}, "notes_on_the_results": {"notes": ["The conductivity would be 21% higher without four-phonon scattering, and unchanged in the relaxation-time approximation.", "Our own correction for the longest sound waves, which phono3py's mesh samples poorly, gives 9% of the conductivity.", "The grains' walls are taken to scatter every phonon. The conductivity in grains includes 0.40 W/(m K) of tunnelling, which was calculated again with the walls' scattering added to the modes' widths. The values by axis within one grain include tunnelling.", "Tunnelling isn't calculated again for the mean values without four-phonon scattering and with one isotope of each element, but is held at 0.40 W/(m K).", "By the fitted force constants, the lowest optical mode at Γ is 31 cm⁻¹, with 86% of its kinetic energy on Cd and 14% on O; and the lowest mode of the waves that double the cell, at the zone-boundary point q = (1, 0, 0), is 33 cm⁻¹, moving the atoms mostly along c, with 56% of its kinetic energy on Cd and 36% on U. Under 40 cm⁻¹ the fit can be off by tens of cm⁻¹, and can hide a weak instability. A mode can be low because its atoms are heavy, so these shares needn't show which atom is held most loosely.", "At 300 K its phonons are strongly damped. Heat then also shifts their frequencies, which is left out, and can change the value by a third or more.", "A separate calculation of its harmonic spectrum, by frozen waves, found no imaginary mode at its own wavevectors."]}, "run_times": {"this_property": ["Drawing of randomly displaced supercells: 2 s on 4 vCPUs (Intel Xeon).", "r²SCAN single point, 88 runs: from 37 s (48 atoms, 2×2×2 k-mesh) to 8.3 min (80 atoms, 2×2×2 k-mesh) on 4 vCPUs, summing to 2.8 h.", "r²SCAN single point, 2 runs (80 atoms): 37 s (4 k-points) and 63 s (2×2×2 k-mesh) on 16 vCPUs (AMD EPYC).", "r²SCAN DFPT permittivity and Born charges with their ground state (16 atoms, 72 k-points, 288-point k-mesh for the field's response in a reduced basis): 14 min on 4 vCPUs (Intel Xeon 6975P-C).", "phono3py and FourPhonon, phonon Boltzmann transport with three-phonon scattering and randomly sampled four-phonon processes, after a fit of force constants to given forces (16 atoms, 450 three-phonon q-points): 6.3 min on 16 vCPUs (AMD EPYC).", "Together these used 14 vCPU-hours."]}}